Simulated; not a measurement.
{"formula": "Nb3I7Cl", "space_group": "P3m1", "property": "orbital make-up of the electronic states", "method": {"name": "r²SCAN+rVV10, with Löwdin's projections of the states", "program": "our DFT code", "known_error": "In our tests on 61 crystals, our DFT code and VASP agreed within 0.05 eV on a centre and 1 point on a share nine times in ten, but another choice of orbitals often changes a share by 10 to 60% of itself, and typically moves a centre by 0.1 eV, or by 0.3 for an early metal's d and 0.7 for a metal's p."}, "notes": ["Our DFT code projects the states on free atoms' orbitals, made orthogonal by Löwdin's method, and our own script averages over energy, so counts and shares are approximate.", "A shell's centre is the mean energy of the middle 80% of its filled states, over all its element's atoms, and its marks are the means around their 10% and 90% points. Its count includes its share of the bonds, so a formally empty shell has one too.", "Energies are from the valence-band top, and states are counted down to −17 eV. A shell may have gaps between its marks, so its centre is a mean and needn't be a level. Weight in a distant band can pull a mark far out, and the centre too.", "The shares of the highest filled and the lowest empty state are means over any states that are degenerate with them. Those within 0.3 eV can differ, since a flatter band nearby can outweigh that state.", "The rest of the states lies in shells that aren't named, such as most elements' outer s, or in no orbital, as between the atoms. Most metals' empty p shells aren't projected on, so their neighbours' counts and shares take in part of that weight.", "These states are calculated without spin–orbit coupling, which would split I 5p.", "The remaining notes are on the crystal's structure and ground state.", "r²SCAN+rVV10 can choose the wrong magnetic order, or give one to a crystal that really has none."], "caution": "The crystal's structure or ground state is in some doubt; see the notes after the results.", "structure": {"cell": {"a": 7.554, "c": 6.912}, "sites": [["Nb", "3d", 0.2043, 0.7957, 0], ["I", "1a", 0, 0, 0.2087], ["I", "3d", 0.5002, 0.4998, 0.2762], ["I", "3d", 0.8306, 0.1694, 0.7719], ["Cl", "1b", "1/3", "2/3", 0.7419]], "relaxed_in": "r²SCAN+rVV10", "starting_structure": "a calculated one from the Alexandria database"}, "values": {"filled_shells": {"Nb 4d": {"electrons_per_atom": 4.1, "centre_eV": -2.63, "lower_mark_eV": -6.9, "upper_mark_eV": -0.7}, "I 5p": {"electrons_per_atom": 5.2, "centre_eV": -3.37, "lower_mark_eV": -5.1, "upper_mark_eV": -1.5}, "Cl 3p": {"electrons_per_atom": 5.1, "centre_eV": -6.3, "lower_mark_eV": -6.7, "upper_mark_eV": -4.2}}, "shares_within_0.3_eV_of_the_valence_band_top_percent": {"Nb 4d": 65, "I 5p": 31, "Cl 3p": 1, "the rest": 3}, "shares_within_0.3_eV_of_the_conduction_band_bottom_percent": {"Nb 4d": 73, "I 5p": 22, "Cl 3p": 1, "the rest": 4}, "shares_of_the_highest_filled_state_percent": {"Nb 4d": 59, "I 5p": 38, "the rest": 3}, "shares_of_the_lowest_empty_state_percent": {"Nb 4d": 73, "I 5p": 22, "Cl 3p": 1, "the rest": 4}}, "ground_state": {"method": "r²SCAN+rVV10", "program": "our DFT code", "energy_above_hull_meV_per_atom": 21, "magnetic_order": "antiferromagnetic"}, "notes_on_the_results": {"notes": ["The remaining notes are on the crystal's structure and ground state.", "In r²SCAN+rVV10, a gap as narrow as this crystal's is often half the real one, or less."]}, "run_times": {"this_property": ["Our DFT code, r²SCAN+rVV10 single point with density of states (22 atoms, 75 k-points, 324-point k-mesh for the density of states, spin-polarised): 2.2 min on 16 vCPUs (AMD EPYC)."]}}